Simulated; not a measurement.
{"formula": "KLiTlBr3", "space_group": "P2_1/m", "property": "orbital make-up of the electronic states", "method": {"name": "r²SCAN+rVV10, with Löwdin's projections of the states", "program": "our DFT code", "known_error": "In our tests on 61 crystals, our DFT code and VASP agreed within 0.05 eV on a centre and 1 point on a share nine times in ten, but another choice of orbitals often changes a share by 10 to 60% of itself, and typically moves a centre by 0.1 eV, or by 0.3 for an early metal's d and 0.7 for a metal's p."}, "notes": ["Our DFT code projects the states on free atoms' orbitals, made orthogonal by Löwdin's method, and our own script averages over energy, so counts and shares are approximate.", "A shell's centre is the mean energy of the middle 80% of its filled states, over all its element's atoms, and its marks are the means around their 10% and 90% points. Its count includes its share of the bonds, so a formally empty shell has one too.", "Energies are from the valence-band top, and states are counted down to −17 eV. A shell may have gaps between its marks, so its centre is a mean and needn't be a level. Weight in a distant band can pull a mark far out, and the centre too.", "The shares of the highest filled and the lowest empty state are means over any states that are degenerate with them. Those within 0.3 eV can differ, since a flatter band nearby can outweigh that state.", "The rest of the states lies in shells that aren't named, such as most elements' outer s, or in no orbital, as between the atoms. Most metals' empty p shells aren't projected on, so their neighbours' counts and shares take in part of that weight.", "These states are calculated without spin–orbit coupling, which would split Br 4p and Tl 6p.", "The remaining notes are on the crystal's structure and ground state.", "Without spin–orbit coupling, the gap in r²SCAN+rVV10 of a halide of Tl or Pb is typically about 10% too narrow.", "With spin–orbit coupling a gap in r²SCAN+rVV10 is usually too narrow, so it needn't be nearer the real one than the gap without."], "structure": {"cell": {"a": 9.802, "b": 4.296, "c": 9.677, "beta": 94.33}, "sites": [["K", "2e", 0.1458, 0.25, 0.1869], ["Li", "2e", 0.0923, 0.25, 0.5918], ["Tl", "2e", 0.6254, 0.25, 0.1865], ["Br", "2e", 0.1128, 0.25, 0.846], ["Br", "2e", 0.6188, 0.25, 0.8681], ["Br", "2e", 0.8356, 0.25, 0.5234]], "relaxed_in": "r²SCAN+rVV10", "starting_structure": "a calculated one from the Alexandria database"}, "values": {"filled_shells": {"K 3p": {"electrons_per_atom": 6.0, "centre_eV": -12.35, "lower_mark_eV": -12.5, "upper_mark_eV": -12.3}, "Tl 6s": {"electrons_per_atom": 1.9, "centre_eV": -3.28, "lower_mark_eV": -4.4, "upper_mark_eV": -0.2}, "Tl 6p": {"electrons_per_atom": 0.8, "centre_eV": null, "lower_mark_eV": null, "upper_mark_eV": -0.8}, "Br 4p": {"electrons_per_atom": 5.6, "centre_eV": -1.55, "lower_mark_eV": -2.7, "upper_mark_eV": -0.6}}, "shares_within_0.3_eV_of_the_valence_band_top_percent": {"Br 4p": 71, "Tl 6s": 25, "Tl 6p": 3, "the rest": 1}, "shares_within_0.3_eV_of_the_conduction_band_bottom_percent": {"Tl 6p": 75, "Br 4p": 10, "Tl 6s": 1, "the rest": 14}, "shares_of_the_highest_filled_state_percent": {"Br 4p": 70, "Tl 6s": 26, "Tl 6p": 3, "the rest": 1}, "shares_of_the_lowest_empty_state_percent": {"Tl 6p": 73, "Br 4p": 4, "Tl 6s": 1, "the rest": 22}}, "ground_state": {"method": "r²SCAN+rVV10", "program": "our DFT code", "energy_above_hull_meV_per_atom": 46, "magnetic_order": "none"}, "notes_on_the_results": {"notes": ["Part of Tl 6p lies far down, among the s bands, which pull its lower mark down to −13.6 eV, and can pull its centre too, which comes out at −3.39 eV, so neither is given as a value.", "The highest energy at which K 3p holds most of the states is −12.23 eV, and the next band begins 2.40 eV above that."]}, "run_times": {"this_property": ["Our DFT code, r²SCAN+rVV10 single point with density of states (12 atoms, 54 k-points, 468-point k-mesh for the density of states): 40 s on 16 vCPUs (Intel Xeon)."]}}